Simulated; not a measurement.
{"series": "Capture at the levels of Al_C–As_C in diamond", "what_changes": "the charge", "about": "These values are gathered from the members' own records, and the series may have further members that aren't given here. A pair of members is compared in the methods that have both. The methods disagree on it if two put it in opposite orders, each by more than any stated margin, and it's otherwise too close to tell if one is within that margin. Signs are counted likewise. A percentage is null where the mean size is within the margin. Agreement between methods doesn't show that they're right.", "quantities": [{"quantity": "the level above the valence band, in eV", "methods_and_checks": ["DFT, in supercells of 120 to 224 sites, with the screened hybrid HSE06, r²SCAN with 1/ε∞ of exact exchange (DD-r²SCAN), the middle-range hybrid HISS and plain r²SCAN. Each has its own band edges and its own curves, along the line between the two charges' minima. A small v is a vacancy. HSE06's levels passed their lab check, missing 55 measured ones, mostly in Si, Ge and GaN, by 0.13 eV on average (10% of the gap), while HISS's and r²SCAN's failed it. HSE06's differences within a host missed by 0.14 eV, nearly their own mean size, its only three in oxides were about 0.4 eV too shallow, and no gate oxide or silicon nitride was checked."], "members": [{"member": "(+2/+1)", "note": "Its own record has further notes.", "HSE06": 0.51, "DD-r²SCAN": 0.59, "HISS": 0.68, "r²SCAN": 0.13}, {"member": "(+1/0)", "note": "Its own record has further notes.", "HSE06": 1.1, "DD-r²SCAN": 1.25, "HISS": 1.28, "r²SCAN": 0.76}], "agreement": {"margin": 0.03, "all methods": {"on_each_member's_sign": {"agree": 2, "disagree": 0}, "on_each_pair's_order": {"disagree": 0}}, "DD-r²SCAN against HSE06": {"on_each_member's_sign": {"agree": 2, "disagree": 0}, "on_each_pair's_order": {"disagree": 0}, "mean_difference": 0.115, "mean_absolute_difference_as_percent_of_the_mean_size": 14.3, "mean_absolute_difference_in_changes_between_members_as_percent_of_their_mean_size": 11.9}, "HISS against HSE06": {"on_each_member's_sign": {"agree": 2, "disagree": 0}, "on_each_pair's_order": {"disagree": 0}, "mean_difference": 0.175, "mean_absolute_difference_as_percent_of_the_mean_size": 21.7, "mean_absolute_difference_in_changes_between_members_as_percent_of_their_mean_size": 1.7}, "r²SCAN against HSE06": {"on_each_member's_sign": {"agree": 2, "disagree": 0}, "on_each_pair's_order": {"disagree": 0}, "mean_difference": -0.36, "mean_absolute_difference_as_percent_of_the_mean_size": 44.7, "mean_absolute_difference_in_changes_between_members_as_percent_of_their_mean_size": 6.8}}}, {"quantity": "the mean of the two charges' relaxation energies, in eV", "methods_and_checks": ["DFT, in supercells of 120 to 224 sites, with the screened hybrid HSE06, r²SCAN with 1/ε∞ of exact exchange (DD-r²SCAN), the middle-range hybrid HISS and plain r²SCAN. Each has its own band edges and its own curves, along the line between the two charges' minima. A small v is a vacancy. These missed their lab check: 20 in HSE06, mostly in GaN, were too large by 0.17 eV on average (53% of their mean), as an offset and not a factor, though changes within a host were good to 28%."], "members": [{"member": "(+2/+1)", "note": "Its own record has further notes.", "HSE06": 0.52, "DD-r²SCAN": 0.51, "HISS": 0.59, "r²SCAN": 0.43}, {"member": "(+1/0)", "note": "Its own record has further notes.", "HSE06": 0.54, "DD-r²SCAN": 0.56, "HISS": 0.61, "r²SCAN": 0.49}], "agreement": {"margin": 0.03, "all methods": {"on_each_member's_sign": {"agree": 2, "disagree": 0}, "on_each_pair's_order": {"agree": 0, "disagree": 0}}, "DD-r²SCAN against HSE06": {"on_each_member's_sign": {"agree": 2, "disagree": 0}, "on_each_pair's_order": {"agree": 0, "disagree": 0}, "mean_difference": 0.005, "mean_absolute_difference_as_percent_of_the_mean_size": 2.8, "mean_absolute_difference_in_changes_between_members_as_percent_of_their_mean_size": null}, "HISS against HSE06": {"on_each_member's_sign": {"agree": 2, "disagree": 0}, "on_each_pair's_order": {"agree": 0, "disagree": 0}, "mean_difference": 0.07, "mean_absolute_difference_as_percent_of_the_mean_size": 13.2, "mean_absolute_difference_in_changes_between_members_as_percent_of_their_mean_size": null}, "r²SCAN against HSE06": {"on_each_member's_sign": {"agree": 2, "disagree": 0}, "on_each_pair's_order": {"agree": 0, "disagree": 0}, "mean_difference": -0.07, "mean_absolute_difference_as_percent_of_the_mean_size": 13.2, "mean_absolute_difference_in_changes_between_members_as_percent_of_their_mean_size": null}}}, {"quantity": "the classical barrier to capturing a hole, in eV, where the level is in the gap and the curves give one under 2.5", "methods_and_checks": ["DFT, in supercells of 120 to 224 sites, with the screened hybrid HSE06, r²SCAN with 1/ε∞ of exact exchange (DD-r²SCAN), the middle-range hybrid HISS and plain r²SCAN. Each has its own band edges and its own curves, along the line between the two charges' minima. A small v is a vacancy. These missed their lab check: half of 16 in HSE06 were 0.12 to 2.3 eV where the measured activation energy is under 0.09, so a high one doesn't show that the real capture is slow."], "members": [{"member": "(+2/+1)", "note": "Its own record has further notes.", "HSE06": 0.0, "DD-r²SCAN": 0.01, "HISS": 0.01, "r²SCAN": 0.05}, {"member": "(+1/0)", "note": "Its own record has further notes. HSE06's, DD-r²SCAN's, HISS's and r²SCAN's rest on an extended curve.", "r²SCAN": 0.06}]}]}